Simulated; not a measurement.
{"formula": "Y6Ag2In", "space_group": "Immm", "property": "electric field gradients and quadrupole couplings", "method": {"name": "r²SCAN", "program": "dft", "known_error": "In our tests on 74 crystals, 83 quadrupole couplings of various elements lay typically 10% from the measured ones, and within 25% four times in five, though small ones can be far off."}, "notes": ["The gradients are for atoms at rest. Vzz is the tensor's principal value of largest size. A coupling is the size of eQVzz/h, for the isotope's tabulated quadrupole moment Q (Stone, IAEA, INDC(NDS)-0833, 2021). A site's number counts its element's sites in the structure's order.", "Spin–orbit coupling is left out, which can move the gradients at and beside In. In our tests it moved some heavy elements' by next to nothing, and Bi's in Bi₂Se₃ by over half."], "caution": "Some of these results are doubtful; see the notes after them.", "values": {"sites": {"Y1": {"Vzz_1e21_V_per_m2": -0.61, "asymmetry": 0.49}, "Y2": {"Vzz_1e21_V_per_m2": -4.24, "asymmetry": 0.81}, "Y3": {"Vzz_1e21_V_per_m2": -6.39, "asymmetry": 0.29}, "Ag1": {"Vzz_1e21_V_per_m2": 11.6, "asymmetry": 0.96}, "Ag2": {"Vzz_1e21_V_per_m2": -11.3, "asymmetry": 0.09}, "In1": {"Vzz_1e21_V_per_m2": -2.84, "asymmetry": 0.44, "Vzz_axis": "along a (towards a neighbouring Ag)", "isotope": "115In", "quadrupole_coupling_size_MHz": 52.9, "highest_NQR_line_MHz": 8.68}, "In2": {"Vzz_1e21_V_per_m2": 4.84, "asymmetry": 0.77, "Vzz_axis": "along a", "isotope": "115In", "quadrupole_coupling_size_MHz": 90.3, "highest_NQR_line_MHz": 14.3}}}, "structure": {"cell": {"a": 9.978, "b": 9.802, "c": 10.432}, "sites": [["Y", "8l", 0, 0.2085, 0.1759], ["Y", "8m", 0.3023, 0, 0.2386], ["Y", "8n", 0.3164, 0.2794, 0], ["Ag", "4e", 0.1485, 0, 0], ["Ag", "4i", 0, 0, 0.3703], ["In", "2b", 0, 0.5, 0.5], ["In", "2d", 0.5, 0, 0.5]], "relaxed_in": "r²SCAN", "starting_structure": "a calculated one from the Alexandria database"}, "ground_state": {"method": "r²SCAN", "program": "dft", "energy_above_hull_meV_per_atom": 37, "magnetic_order": "none"}, "notes_on_the_results": {"notes": ["By Löwdin's projections, In1's p orbital along the axis of Vzz holds 0.95 electrons, and the two across it 0.92 each on average; In2's p orbital along the axis of Vzz holds 0.97 electrons, and the two across it 0.98 each on average. These counts move charge from anions to cations, so they compare only between sites with like neighbours, and to about 0.03 electron. In our tests an imbalance of under 0.2 electron followed the gradient poorly.", "At Y1, Y2, Y3, Ag1 and Ag2, a coarser mesh of k-points may change the gradient by up to a quarter, or by 0.04 × 10²¹ V/m² where it is small.", "Where the asymmetry is near 1, Vzz's sign and axis say little."]}, "run_times": {"this_property": ["r²SCAN single point with electric field gradients, 2 runs (18 atoms): 18 s (192 k-points) and 26 s (384 k-points) on 16 vCPUs (AMD EPYC).", "r²SCAN single point (18 atoms, 192 k-points): 27 s on 16 vCPUs (AMD EPYC).", "Together these used 19 vCPU-minutes."]}}